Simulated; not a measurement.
{"formula": "Rb4KCu3F12", "space_group": "I4/mmm", "property": "electric field gradients and quadrupole couplings", "method": {"name": "r²SCAN", "program": "dft", "known_error": "In our tests on 74 crystals, none a known magnet or with a U, 83 quadrupole couplings lay typically 10% from the measured ones, but small ones can be far off, and in four salts with nearly degenerate d orbitals Fe's Mössbauer splittings were mostly 1.6 to 3 times too large."}, "notes": ["The gradients are for atoms at rest. Vzz is the tensor's principal value of largest size. A coupling is the size of eQVzz/h, for the isotope's tabulated quadrupole moment Q (Stone, IAEA, INDC(NDS)-0833, 2021). A site's number counts its element's sites in the structure's order.", "The gradients are those of the magnetic state, whose order, uneven filling of the orbitals or slight distortion can give a site a gradient or an asymmetry that the structure's symmetry forbids. Where it makes a site's atoms differ, the largest is given. An NQR line leaves out the hyperfine field of that order, which would split it.", "The remaining notes are on the crystal's structure and ground state.", "r²SCAN can choose the wrong magnetic order, or give one to a crystal that really has none."], "caution": "The crystal's structure or ground state is in some doubt; see the notes after the results.", "values": {"sites": {"Rb": {"Vzz_1e21_V_per_m2": 3.05, "asymmetry": 0.27, "isotope": "87Rb", "quadrupole_coupling_size_MHz": 9.85, "highest_NQR_line_MHz": 4.98}, "K": {"Vzz_1e21_V_per_m2": -1.38, "asymmetry": 0.0, "isotope": "39K", "quadrupole_coupling_size_MHz": 2.02, "highest_NQR_line_MHz": 1.01}, "Cu1": {"Vzz_1e21_V_per_m2": -0.88, "asymmetry": 0.0, "Vzz_axis": "along c (towards a neighbouring F)", "isotope": "63Cu", "quadrupole_coupling_size_MHz": 4.68, "highest_NQR_line_MHz": 2.34}, "Cu2": {"Vzz_1e21_V_per_m2": -13.2, "asymmetry": 0.57, "Vzz_axis": "at right angles to c", "isotope": "63Cu", "quadrupole_coupling_size_MHz": 70.2, "highest_NQR_line_MHz": 37.0}, "F1": {"Vzz_1e21_V_per_m2": 13.7, "asymmetry": 0.0}, "F2": {"Vzz_1e21_V_per_m2": 10.5, "asymmetry": 0.0}, "F3": {"Vzz_1e21_V_per_m2": 10.1, "asymmetry": 0.06}, "F4": {"Vzz_1e21_V_per_m2": 13.5, "asymmetry": 0.01}}}, "structure": {"cell": {"a": 8.517, "c": 8.387}, "sites": [["Rb", "8f", 0.25, 0.25, 0.25], ["K", "2a", 0, 0, 0], ["Cu", "2b", 0, 0, 0.5], ["Cu", "4c", 0, 0.5, 0], ["F", "4d", 0, 0.5, 0.25], ["F", "4e", 0, 0, 0.2812], ["F", "8i", 0.2864, 0, 0], ["F", "8j", 0.267, 0.5, 0]], "relaxed_in": "r²SCAN", "starting_structure": "a calculated one from the Alexandria database"}, "ground_state": {"method": "r²SCAN", "program": "dft", "energy_above_hull_meV_per_atom": 6, "magnetic_order": "antiferromagnetic"}, "notes_on_the_results": {"notes": ["By Löwdin's projections, Cu1's d orbitals hold 8.88 electrons, and dxy + dx²−y² − (dxz + dyz)/2 − dz² is +0.14, with z along the axis of Vzz; Cu2's d orbitals hold 9.13 electrons, and dxy + dx²−y² − (dxz + dyz)/2 − dz² is −0.53, with z along the axis of Vzz. These counts move charge from anions to cations, so they compare only between sites with like neighbours, and to about 0.03 electron. A positive imbalance makes Vzz more positive, but uneven p orbitals, which aren't counted, often outweigh it.", "The remaining notes are on the crystal's structure and ground state.", "The crystal's relaxation began in space group Im-3m with 20 atoms in the primitive cell, and didn't keep that symmetry.", "Against the structure on which the magnetic orders were first compared, the lowest one's relaxation shifts atoms by up to 0.14 Å.", "Without a U, the gap in r²SCAN of a compound with moments on an open d shell can be several times too narrow."]}, "run_times": {"this_property": ["r²SCAN single point with electric field gradients (40 atoms, 256 k-points, spin-polarised): 2.3 min on 16 vCPUs (Intel Xeon).", "r²SCAN single point (40 atoms, 256 k-points, spin-polarised): 1.9 min on 16 vCPUs (Intel Xeon).", "Together these used 67 vCPU-minutes."]}}